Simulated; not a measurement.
{"formula": "Am2O2Br", "space_group": "C2/m", "property": "plasma frequency and Fermi velocity", "method": {"name": "r²SCAN", "program": "The DFT code and BoltzTraP2 26.3.1", "known_error": "In our tests on 28 metals, its plasma frequencies missed the measured ones by 13% in the median and were mostly too high, most of all in the magnets Fe and FeSn, at 1.7 and 2.6 times the measured."}, "notes": ["BoltzTraP2 interpolated the bands from 765 irreducible k-points. The sums over the Fermi surface are at 300 K, without spin–orbit coupling. The plasma frequency is Drude's, unscreened. All electrons are taken to have one mean free path λ, which isn't calculated. Correlations that make electrons heavier are left out.", "In reality an actinide's 5f bands are much changed by spin–orbit coupling and by correlation, which are left out, so these figures are only a rough guide wherever those bands reach the Fermi level.", "These are the figures of the magnetic order that is given, and can change much with that order.", "The remaining notes are on the crystal's structure and ground state.", "Nearly all the compounds of Am from which the hull is built are copies of like elements' compounds, so a missing competing phase is likelier than usual.", "A partly filled 5f shell has several states in r²SCAN, and a calculation can end in one that is up to 0.1 eV per atom above the lowest, with another gap and another ranking of the magnetic orders. In our tests, r²SCAN's volumes for metals with moments on americium ran from 4 to 15% too large. In our tests against measurement, r²SCAN bound trivalent americium too weakly, by about 0.8 eV for each Am atom, and tetravalent by 0.4. So it can make americium divalent where it really isn't.", "The ground state's moments on americium are the spins alone, without the orbital moments that spin–orbit coupling brings. In trivalent americium, the usual kind, the orbital moment cancels the spin, so americium may really have no moment.", "DFT can miss strong correlation in the 5f bands of americium, so the real states at the Fermi level may be quite different.", "Without a U, r²SCAN can turn an insulating oxide or halide with moments into a metal.", "r²SCAN can give a metal moments that are too large, or that the real one lacks, and can choose the wrong order."], "caution": "Some of these results are doubtful; see the notes after them.", "values": {"plasma_frequency_eV": 0.36, "rms_fermi_velocity_1e5_m_per_s": 0.53, "resistivity_times_mean_free_path_1e-16_ohm_m2": 231, "lowest_plasma_frequency_eV": 0.17, "highest_plasma_frequency_eV": 0.43, "resistivity_times_mean_free_path_along_best_axis_1e-16_ohm_m2": 159, "resistivity_times_mean_free_path_along_worst_axis_1e-16_ohm_m2": 681, "spin_polarisation_of_current_percent": 100}, "structure": {"cell": {"a": 12.902, "b": 3.959, "c": 9.73, "beta": 122.3}, "sites": [["Am", "4i", 0.0378, 0, 0.3019], ["Am", "4i", 0.3378, 0, 0.9371], ["O", "4i", 0.1516, 0, 0.9293], ["O", "4i", 0.4561, 0, 0.8204], ["Br", "4i", 0.3298, 0, 0.3773]], "relaxed_in": "r²SCAN", "starting_structure": "a guess, made by putting other elements into another crystal's structure, with its cell estimated from like compounds, by learned potentials and a fit to DFT's volumes"}, "ground_state": {"method": "r²SCAN", "program": "dft", "energy_above_hull_meV_per_atom": 0, "magnetic_order": "ferromagnetic", "kind_of_order_is_decided_in_this_method": false}, "notes_on_the_results": {"notes": ["The plasma frequency is 0.43 eV along b, 0.41 at 15° from a and 0.17 at 15° from the normal to the ab plane, with a root mean square of 0.36.", "The resistivity times λ is 159 × 10⁻¹⁶ Ω m² along b, 191 at 10° from a and 681 at 10° from the normal to the ab plane, with a harmonic mean of 231.", "The mean plasma frequency is 0.36 eV for the majority spin and 0.00 eV for the minority spin, which add in squares. In these sums the two spins have 0.37 and 0.00 states per eV and atom. With one relaxation time, the current's spin polarisation is 100%, in favour of the majority spin.", "A plasma frequency under 0.2 eV may be mostly the k-mesh's noise.", "The remaining notes are on the crystal's structure and ground state.", "The magnetic order is undecided, since the lowest states are too close to rank with confidence.", "Spin–orbit coupling takes the ground state's density of states at the Fermi level from 0.52 to 0.92 per eV per atom. So large a change may come from a sharp peak, and is then unreliable."]}, "run_times": {"this_property": ["r²SCAN single point with band energies, 6 runs (10 atoms, 450 k-points, spin-polarised): from 45 s (bands at 111 k-points) to 3.6 min (bands at 383 k-points) on 16 vCPUs, summing to 9.5 min.", "BoltzTraP2, band interpolation and Boltzmann transport, 3 runs (10 atoms, 11 bands): from 5 s (111 irreducible k-points) to 8 s (765 irreducible k-points) on 4 vCPUs (AMD EPYC), summing to 19 s.", "Together these used 2.5 vCPU-hours."]}}